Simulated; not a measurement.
{"formula": "Mn3Ga2O8", "space_group": "C2/m", "property": "electronic permittivity and Born charges", "method": {"name": "HSE06 perturbation theory, with the ions held, on the structure from r²SCAN+U (U = 1.7 eV on Mn), in its magnetic order and averaged over that order's domains", "program": "dft", "known_error": "In our tests of HSE06 on 15 magnetic insulators, beside four in which it gave no value or didn't finish, the electronic permittivity was typically 6% from the measured one, and no crystal's mean error was much over 10%, except in two compounds of Eu, whose values were 20 and 51% too high."}, "notes": ["The indices and the reflectance, at normal incidence, hold well below the gap and above the vibrations, and the polarisability is by Clausius and Mossotti's relation. A single permittivity is a mean over directions, and the single index and the reflectance follow from the mean electronic permittivity. The principal indices are listed lowest first, and the birefringence is their spread.", "Tensors have x along a and y in the plane of a and b, and a Born tensor is that of the atom at its site's listed position, with a row for each direction of the field. An element's sites are numbered in the structure's order.", "The structure's stability wasn't tested in HSE06.", "The remaining notes are on the crystal's structure and ground state.", "In our tests on oxides, the gap in r²SCAN with a U missed measured ones by 0.5 eV on average, and was about as often too wide as too narrow.", "r²SCAN+U can choose the wrong magnetic order, or give one to a crystal that really has none."], "values": {"electronic_permittivity": 4.64, "refractive_index": 2.15, "principal_refractive_indices": [2.02, 2.202, 2.235], "birefringence": 0.215, "reflectance_below_the_gap": 0.134, "electronic_polarisability_Å3_per_formula_unit": 18.5, "electronic_permittivity_tensor": [[4.23, 0, -0.3], [0, 4.99, 0], [-0.3, 0, 4.7]], "born_charges_e": [{"site": "Mn1", "mean": 3.93, "tensor": [[3.78, 0, -1.21], [0, 3.53, 0], [0.36, 0, 4.47]]}, {"site": "Mn2", "mean": 3.19, "tensor": [[1.8, 0, -0.02], [0, 4.3, 0], [-0.54, 0, 3.46]]}, {"site": "Ga", "mean": 3.36, "tensor": [[4.06, 0, 0.11], [0, 3.42, 0], [-0.37, 0, 2.6]]}, {"site": "O1", "mean": -2.09, "tensor": [[-1.03, 0, -0.01], [0, -2.06, 0], [0.1, 0, -3.18]]}, {"site": "O2", "mean": -2.08, "tensor": [[-1.75, 0, 0.73], [0, -2.57, 0], [0.82, 0, -1.93]]}, {"site": "O3", "mean": -2.17, "tensor": [[-2.49, -0.66, -0.1], [-0.83, -2.44, 0.03], [-0.09, 0.03, -1.59]]}]}, "structure": {"cell": {"a": 9.516, "b": 5.592, "c": 5.311, "beta": 92.54}, "sites": [["Mn", "2a", 0, 0, 0], ["Mn", "4h", 0, 0.2524, 0.5], ["Ga", "4i", 0.2942, 0, 0.9292], ["O", "4i", 0.0907, 0, 0.325], ["O", "4i", 0.3928, 0, 0.6389], ["O", "8j", 0.1319, 0.2274, 0.882]], "relaxed_in": "r²SCAN+U (U = 1.7 eV on Mn)", "starting_structure": "a calculated one from the Alexandria database"}, "ground_state": {"method": "r²SCAN+U", "program": "dft", "energy_above_hull_meV_per_atom": 12, "magnetic_order": "antiferromagnetic"}, "run_times": {"this_property": ["HSE06 single point (26 atoms, 16 k-points, spin-polarised): 4.4 min on 16 vCPUs (AMD EPYC).", "HSE06 DFPT permittivity and Born charges with their ground state (26 atoms, 16 k-points, further k-points of its own for the field's response, spin-polarised): 4.8 min on 32 vCPUs (AMD EPYC).", "Together these used 3.7 vCPU-hours."]}}